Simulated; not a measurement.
{"formula": "Al4Sb3As", "space_group": "P-43m", "property": "a dopant's or impurity's charge states, levels and formation energy", "of": {"defect": "Co on Al's site"}, "series": ["Guests on Al's site in Al4Sb3As (P-43m)", "Co on Al's site in different crystals"], "results": {"r²SCAN+rVV10": {"method": {"name": "r²SCAN+rVV10 supercell at one k-point, searched from several starting structures in PBEsol, corrected for its size, and set against HSE06's band edges", "program": "VASP 6.6.1 for the supercells and the alignment of the band edges, and our DFT code for the host's permittivities, gap in HSE06 and competing phases, with our own scripts for the search, the relaxations and the size correction", "known_error": "As it's run here, against 45 measured levels of 3d metals on a site (19 in Si or Ge), this method was 0.21 eV off on average, or 17% of the gap (101% at worst), and mostly too high, where guessing mid-gap is 24% off. Any that it didn't find in the gap (8) count as at its edge. That missed our pass mark, since it often mistook the change from one guest to another. As it's run here, 30 levels of 3d metals were 0.19 eV from measured ones on average, or 22% of their mean depth, and mostly too high. Any that it didn't find in the gap (1) count as at its edge. The tests of the method as it's run here weren't blind: the calculation, and our rules for which values count, were refined after results on those cases had been seen, though nothing was fitted to them. With earlier builds and no larger supercell, a blind test passed our mark on 28 levels of Ti to Cu, nearly all in tetrahedral semiconductors, whose depths were 0.18 eV from measured ones on average (21% of the mean depth), though both in gaps of over 3.5 eV were 0.8 eV too high. Formation energies were checked only for 8 interstitial 3d metals in Si, and were 0.43 eV (16%) from measured ones on average, and mostly too low.", "formation_energies": "They are VASP's, all raised by 0.02 eV, which is our DFT code's difference from it on single points at a charge of −1, each with its own elements. That is because VASP's PAW files here are lighter."}, "values": {"host_band_gap_in_HSE06_eV": 1.42, "stable_charges": [0, -1], "transition_levels": [{"charges": "0/-1", "above_valence_band_eV": 0.34, "below_conduction_band_eV": 1.08}], "formation_energy_with_fermi_level_at_valence_band_top_eV": {"+2": 3.08, "+1": 2.36, "0": 2.29, "-1": 2.64, "-2": 4.21}, "formation_energy_with_fermi_level_in_mid_gap_eV": 1.93, "growth_for_these_energies": {"favours_the_defect": "most", "chemical_potentials_from_elements_at_0_K_eV": {"Co": -0.62, "Al": -0.47}, "in_equilibrium_with": ["the phases into which the crystal would decompose, in its place", "solid CoSb₃ from the Materials Project", "solid AlSb from the Materials Project", "solid CoAl from the Materials Project"]}, "unpaired_electrons": {"0": 2, "-1": 3}}, "bader_charges": {"method": "Bader's partition of r²SCAN+rVV10's density in our DFT code, on VASP's structures and spins, in units of e. They are usually much smaller than formal charges.", "by_the_cell's_charge": {"0": {"guest": 0.32, "atom_that_it_replaces": 1.91, "nearest_neighbours": [{"element": "Sb", "count": 3, "mean_charge": -1.41, "in_the_perfect_crystal": -1.87}, {"element": "As", "count": 1, "mean_charge": -1.74, "in_the_perfect_crystal": -2.03}]}, "−1": {"guest": 0.39, "atom_that_it_replaces": 1.91, "nearest_neighbours": [{"element": "Sb", "count": 3, "mean_charge": -1.58, "in_the_perfect_crystal": -1.87}, {"element": "As", "count": 1, "mean_charge": -1.79, "in_the_perfect_crystal": -2.03}]}}}, "second_code": {"method": "Our DFT code repeated the stable states in r²SCAN+rVV10 as single points on VASP's structures and spins, with its own PAW files and its own energies of the elements. It then searched each for a lower electronic state, with the spin free and the atoms held. The structures, the band edges, any change in a larger supercell and any hydrogen-like estimate are taken from the first calculation, so those aren't checked.", "levels_above_valence_band": {"(0/−1)": {"VASP_eV": 0.34, "dft_eV": 0.33, "difference_as_percent_of_the_gap": -1.1}}, "formation_energy_from_the_elements_in_mid_gap": {"VASP_eV": 1.76, "dft_eV": 1.78, "difference_as_percent": 1.3}, "search_by_charge": {"0": "It found no state more than 0.05 eV lower.", "−1": "It found no state more than 0.05 eV lower."}}}, "HSE06": {"method": {"name": "HSE06 supercell at one k-point, with the atoms relaxed from where r²SCAN+rVV10 left them after a search in PBEsol, and corrected for its size", "program": "Our DFT code, after the semilocal runs in VASP 6.6.1, with our own scripts for the search, the relaxations and the size correction", "known_error": "As it's run here, against 45 measured levels of 3d metals on a site (19 in Si or Ge), this method was 0.18 eV off on average, or 16% of the gap (101% at worst), where guessing mid-gap is 24% off. Any that it didn't find in the gap (7) count as at its edge. That missed our pass mark, since it often mistook the change from one guest to another. As it's run here, 30 levels of 3d metals were 0.18 eV from measured ones on average, or 21% of their mean depth. Any that it didn't find in the gap (5) count as at its edge. The tests of the method as it's run here weren't blind: the calculation, and our rules for which values count, were refined after results on those cases had been seen, though nothing was fitted to them."}, "values": {"host_band_gap_eV": 1.42, "stable_charges": [0, -1], "transition_levels": [{"charges": "0/-1", "above_valence_band_eV": 0.09, "below_conduction_band_eV": 1.34}]}}, "DD-RSH-CAM": {"method": {"name": "DD-RSH-CAM supercell at one k-point, with the atoms relaxed from where r²SCAN+rVV10 left them after a search in PBEsol, and corrected for its size", "program": "Our DFT code, after the semilocal runs in VASP 6.6.1, with our own scripts for the search, the relaxations and the size correction", "known_error": "As it's run here, against 42 measured levels of 3d metals on a site (19 in Si or Ge), this method was 0.23 eV off on average, or 19% of the gap (89% at worst), where guessing mid-gap is 24% off. Any that it didn't find in the gap (7) count as at its edge. That missed our pass mark, since it often mistook the change from one guest to another. It gave no value for 3 more. As it's run here, 27 levels of 3d metals were 0.44 eV from measured ones on average, or 51% of their mean depth. We count that as a miss. Any that it didn't find in the gap (7) count as at its edge. It gave no value for 3 more, which may be the harder ones. The tests of the method as it's run here weren't blind: the calculation, and our rules for which values count, were refined after results on those cases had been seen, though nothing was fitted to them."}, "values": {"host_band_gap_eV": 1.47, "stable_charges": [0, -1], "transition_levels": [{"charges": "0/-1", "above_valence_band_eV": 0.07, "below_conduction_band_eV": 1.4}]}}}, "agreement": "The functionals r²SCAN+rVV10, HSE06 and DD-RSH-CAM agree that this defect can turn negative (an acceptor level), and that it is stable at a charge of 0 and −1. A level counts here however deep it is, and needn't dope the crystal. The one level that can be compared is (0/−1): r²SCAN+rVV10, HSE06 and DD-RSH-CAM put it 24%, 6% and 5% of the way up their gaps, and differ by 19% of the gap. These results aren't independent: the hybrids start from r²SCAN+rVV10's structures and spins, or from each other's, and try no other charge, and r²SCAN+rVV10 takes HSE06's band edges.", "formation_energy_from_the_elements_in_mid_gap": {"about": "The guest comes from its element at 0 K, and any atom that it replaces returns to its own, so no compound limits their chemical potentials. The Fermi level is in the middle of HSE06's gap, and each method has its own lowest charge there. The elements have r²SCAN's structures and magnetic orders in each method, but for weak moments and moves worth under 0.05 eV, and any change that r²SCAN found in a larger supercell is added in each. Unless it's noted otherwise, the r²SCAN and rev-vdW-DF2 values are VASP's, shifted by our DFT code's difference from it on single points in r²SCAN. The HSE06 value comes from the same code and supercells as its levels, with no dispersion forces. The rev-vdW-DF2 value comes from single points in VASP on r²SCAN's structures and spins, at each charge within 0.5 eV of the lowest in r²SCAN. HSE06's and rev-vdW-DF2's formation energies haven't been checked against measurements. HSE06's value rests on elemental Co, and a hybrid is poorly suited to a magnetic metal.", "r²SCAN+rVV10": {"program": "VASP, shifted towards our DFT code", "charge": -1, "energy_eV": 1.78}, "HSE06": {"program": "our DFT code", "charge": -1, "energy_eV": 0.88, "by_charge_with_fermi_level_at_valence_band_top_eV": {"0": 1.5, "−1": 1.59}}, "rev-vdW-DF2": {"program": "VASP, shifted towards our DFT code", "charge": -1, "energy_eV": 2.06}, "agreement": {"on_the_sign": "they agree", "spread_eV": 1.18, "spread_as_percent_of_the_mean_size": 75}}, "explaining_quantities": {"about": "These are for the first supercell, and the charges that came out stable, except those whose energy is only an estimate. Each functional relaxes from the last one's structure, and stops once it's predicted to gain under 8 meV more (16 in r²SCAN, after its first step), so distances may be a few hundredths of an Å off its own minimum, or still the last one's. One k-point can split bonds that should be equal, by as much as 6% for a soft centre in a narrow gap, and so a splitting of that size doesn't show a real distortion. A guest's move off its site may be false too. Orbitals are Kohn–Sham ones at the supercell's one k-point, which misses the band edges, and count from that functional's own valence-band top with no correction for the cell's charge, so they aren't transition levels. The nearest atoms needn't all be bonded.", "host_band_edges_on_r²SCAN+rVV10's_structure_with_the_mean_potentials_aligned": {"r²SCAN+rVV10": {"valence_band_top_eV": 0.0, "conduction_band_bottom_eV": 1.13}, "HSE06": {"valence_band_top_eV": -0.26, "conduction_band_bottom_eV": 1.17}}, "host_static_permittivity_in_r²SCAN_principal_values": [11.3, 11.3, 11.3], "r²SCAN+rVV10": {"moments_and_shares": "within VASP's atomic spheres", "nearest_atoms_of_the_replaced_atom_Å": {"As": [2.51], "Sb": [2.65, 2.65, 2.65]}, "by_charge": {"0": {"nearest_atoms_Å": {"As": [2.38], "Sb": [2.54, 2.55, 2.55]}, "guest_off_its_site_Å": 0.08, "largest_move_of_a_host_atom_Å": 0.17, "the_cell's_moment_μB": 2, "moment_on_the_guest_μB": 1.96, "highest_filled_orbital": {"eV": -0.23, "percent_on_the_guest": 22}, "lowest_empty_orbital": {"eV": 0.08, "percent_on_the_guest": 26}}, "-1": {"nearest_atoms_Å": {"As": [2.4], "Sb": [2.56, 2.56, 2.56]}, "guest_off_its_site_Å": 0.04, "largest_move_of_a_host_atom_Å": 0.11, "the_cell's_moment_μB": 3, "moment_on_the_guest_μB": 2.23, "highest_filled_orbital": {"eV": -0.06, "percent_on_the_guest": 23}, "lowest_empty_orbital": {"eV": 1.19, "percent_on_the_guest": 82}}}}, "HSE06": {"moments_and_shares": "Hirshfeld's and Voronoi's, in our DFT code", "nearest_atoms_of_the_replaced_atom_Å": {"As": [2.51], "Sb": [2.65, 2.65, 2.65]}, "by_charge": {"0": {"nearest_atoms_Å": {"As": [2.43], "Sb": [2.6, 2.61, 2.62]}, "guest_off_its_site_Å": 0.09, "largest_move_of_a_host_atom_Å": 0.14, "the_cell's_moment_μB": 2, "moment_on_the_guest_μB": 2.38, "highest_filled_orbital": {"eV": -0.35, "percent_on_the_guest": 8}, "lowest_empty_orbital": {"eV": 0.21, "percent_on_the_guest": 12}}, "-1": {"nearest_atoms_Å": {"As": [2.46], "Sb": [2.61, 2.61, 2.61]}, "guest_off_its_site_Å": 0.05, "largest_move_of_a_host_atom_Å": 0.06, "the_cell's_moment_μB": 3, "moment_on_the_guest_μB": 2.55, "highest_filled_orbital": {"eV": -0.21, "percent_on_the_guest": 10}, "lowest_empty_orbital": {"eV": 1.98, "percent_on_the_guest": 23}}}}, "DD-RSH-CAM": {"moments_and_shares": "Hirshfeld's and Voronoi's, in our DFT code", "nearest_atoms_of_the_replaced_atom_Å": {"As": [2.51], "Sb": [2.65, 2.65, 2.65]}, "by_charge": {"0": {"nearest_atoms_Å": {"As": [2.5], "Sb": [2.67, 2.7, 2.73]}, "guest_off_its_site_Å": 0.1, "largest_move_of_a_host_atom_Å": 0.09, "the_cell's_moment_μB": 2, "moment_on_the_guest_μB": 2.75, "highest_filled_orbital": {"eV": -0.4, "percent_on_the_guest": 6}, "lowest_empty_orbital": {"eV": 0.22, "percent_on_the_guest": 9}}, "-1": {"nearest_atoms_Å": {"As": [2.5], "Sb": [2.68, 2.68, 2.68]}, "guest_off_its_site_Å": 0.05, "largest_move_of_a_host_atom_Å": 0.04, "the_cell's_moment_μB": 3, "moment_on_the_guest_μB": 2.84, "highest_filled_orbital": {"eV": -0.26, "percent_on_the_guest": 9}, "lowest_empty_orbital": {"eV": 2.09, "percent_on_the_guest": 2}}}}}, "structure": {"host": {"relaxed_in": "r²SCAN+rVV10", "relaxed_by": "our DFT code", "cell": {"a": 6.035}, "sites": [["Al", "4e", 0.2401, 0.2401, 0.2401], ["Sb", "3c", 0, 0.5, 0.5], ["As", "1a", 0, 0, 0]], "starting_structure": "an ordered model of a disordered alloy, made by putting other elements into a structure from the Materials Project or the Crystallography Open Database and relaxing it with the learned potential PET-OMat"}, "defect_in_r²SCAN+rVV10": {"supercell_vectors_Å": [[-6.035, -6.035, 6.035], [-6.035, 6.035, 6.035], [-6.035, 0.0, -12.07]], "the_16_nearest_atoms_from_the_guest_by_charge_Å": {"0": [["As", -1.37, -1.36, -1.38], ["Sb", 1.58, -1.27, 1.53], ["Sb", 1.62, 1.46, -1.31], ["Sb", -1.33, 1.48, 1.59], ["Al", -2.84, -2.83, 0.03], ["Al", 0.02, -2.84, -2.84], ["Al", -2.85, 0.01, -2.85], ["Al", 0.04, 3.1, -2.78], ["Al", -2.81, 3.11, 0.06], ["Al", 0.0, -2.78, 3.14], ["Al", 3.17, -2.8, 0.0], ["Al", -2.86, 0.05, 3.2], ["Al", 3.21, 0.03, -2.87], ["Al", 0.06, 3.13, 3.16], ["Al", 3.18, 3.14, 0.05], ["Al", 3.21, 0.06, 3.19]], "-1": [["As", -1.39, -1.39, -1.39], ["Sb", -1.36, 1.54, 1.53], ["Sb", 1.54, -1.36, 1.54], ["Sb", 1.53, 1.54, -1.36], ["Al", 0.0, -2.85, -2.85], ["Al", -2.85, -2.85, 0.0], ["Al", -2.85, 0.0, -2.85], ["Al", 0.04, -2.84, 3.14], ["Al", 3.13, -2.85, 0.04], ["Al", 3.14, 0.06, -2.85], ["Al", -2.85, 0.06, 3.14], ["Al", -2.85, 3.15, 0.05], ["Al", 0.05, 3.15, -2.85], ["Al", 3.14, 0.0, 3.14], ["Al", 3.14, 3.15, 0.0], ["Al", 0.0, 3.15, 3.14]]}}}, "notes": {"on all the methods": ["Charges from +4 to −4 were calculated, in a supercell of 48 atoms whose images lie 10.5 Å apart. There, at one mean-value k-point, away from Γ, VASP relaxed 68 defect structures with PBEsol, and then, with r²SCAN+rVV10, the best at each charge that the defect held. A relaxation stops, often at its first step in the second functional, once it is predicted to gain under 4 meV more in the first or 8 meV in the second (16 after its first step), and that gain is counted. One that runs out of steps may have up to 50 meV left. The size correction (after Kumagai and Oba) uses a static permittivity of 11.3. Of the structures in PBEsol, 16 began from random distortions, at charges of +1, 0, −1 and −2. Where PBEsol left other forms near the best there, the lowest few were relaxed in r²SCAN+rVV10 too. That stage found no clearly lower state that is counted.", "With r²SCAN+rVV10, VASP also ran the states that are stable or nearly so in a larger supercell, of 96 atoms whose images lie 14.8 Å apart, but at a charge of 0, a carrier that was held in the first cell didn't stay localised there by our test, which can be too strict. So they all keep the first cell's energies, of which that state's is less sure than usual.", "An electron that might trap itself beside it wasn't sought.", "Only the nearest neighbours are listed, so longer bonds may be left out.", "Every value leaves out spin–orbit coupling, which in r²SCAN+rVV10 narrows the host's gap by 0.18 eV (16%).", "The host was relaxed with its symmetry kept. On a coarser k-mesh that both codes took, VASP's gap with the supercell's PAW files differs from our DFT code's in HSE06 by +0.018 eV (+1.3%), and in DD-RSH-CAM by +0.088 eV (+6.0%). The conduction-band bottom is set by our DFT code's gap, so depths below it from VASP's cells would change by as much against VASP's own.", "DD-RSH-CAM's share of exact exchange comes from the electronic permittivity in r²SCAN, and wasn't made self-consistent. Fitted to the screening in the random-phase approximation on r²SCAN's bands, its inverse range is 1.16 Å⁻¹.", "The search can still miss a lower structure. In 91 settled defects of a random sample, twelve further random starting structures at each charge that they held lowered the least energy at some Fermi level by over 0.1 eV in 11, in r²SCAN's first supercell. The median of those falls was 0.4 eV (17% of the gap), and the largest 1.9 eV. Counting unstable charges too, 27 of 424 states fell by over 0.1 eV. This record's values include no such further random structures.", "These energies are the first supercell's alone, at one k-point. ", "To scale any error here, 0.1 eV is 7% of this crystal's gap in HSE06. The tests and other runs of ours that the methods' notes cite mostly used earlier builds of the programs."], "on r²SCAN+rVV10": ["Aligned by the mean electrostatic potential, HSE06's valence-band top lies 0.26 eV below r²SCAN+rVV10's, and its conduction-band bottom 0.04 eV above r²SCAN+rVV10's, whose gap is 1.13 eV with the supercell's settings. Unless it is said below, a deep level stays put while those edges move, so its depth changes by that edge's shift.", "No positive state was found to be stable in the gap (though the crossing (+1/0) lies only 0.07 eV inside the valence band).", "At a charge of 0, with two unpaired electrons and 87% of the atoms' spin on one Co, it has 1 As at 2.38 Å and 3 Sb at 2.54 Å, where Al had 1 As at 2.51 Å and 3 Sb at 2.65 Å. At a charge of −1, with three unpaired electrons and 91% of the atoms' spin on one Co, it has 1 As at 2.40 Å and 3 Sb at 2.56 Å, where Al had 1 As at 2.51 Å and 3 Sb at 2.65 Å.", "These energies put the crystal 26 meV per atom above its competing phases of other formulas, which is within the functional's error, so it is taken as level with them, which narrows the chemical potentials' range or fixes them.", "The following capture's numbers are only for information, and aren't settled, since a carrier didn't stay localised in the larger supercell. At a charge of 0 the defect can capture an electron from the conduction-band bottom, which frees 1.08 eV. The atoms then move, by 2.6 amu^½ Å in mass-weighted distance, and give 0.17 eV to phonons, so the emission peaks at 0.91 eV. Of that relaxation, 0.03 eV is the correction for the cell's size, mostly for the ions' polarisation beyond it. The motion and its forces are only those within the cell. By the forces that set off that motion, the phonons' mean energy is 27 meV, and so the Huang–Rhys factor is 6.3. That makes the band 0.16 eV wide at half its height in the cold, and 0.23 eV at 300 K. The two states' parabolas cross 1.2 eV up, which is the classical barrier to capture without light. Any error in HSE06's gap passes into these energies.", "Where Co has a partly filled d or f shell, its levels are less sure, since r²SCAN misplaces such a shell.", "With the Fermi level at the valence-band top, the formation energy is 4.90 eV at a charge of +4, 3.92 eV at +3 and 10.01 eV at −4. By these runs those charges are never stable, and in a larger cell the defect may not keep them.", "At a charge of +2, where it isn't stable, the last carriers may be the band's own, which only so small a cell holds near the defect.", "The chemical potentials rest on energies at 0 K in r²SCAN+rVV10, by our DFT code, of the elements, the host and any competing phases, each relaxed within its symmetry and searched for lower magnetic states in small cells. Those phases were picked from lists of known and predicted crystals by earlier calculations and learned potentials' estimates, so one may have been missed. Unmeasured cells that seem to be only the host with a little of the guest weren't counted."], "on HSE06": ["Our DFT code then relaxed the perfect cell and ten of the defect's structures in HSE06, on the same lattice but without dispersion forces. The perfect cell's atoms moved by up to 0.01 Å, which gained 0.00 eV, and the defect's structures were given the same moves beforehand. The valence-band top and the gap of 1.42 eV are HSE06's by our DFT code for the crystal's own cell, whose atoms were relaxed likewise, but on a k-mesh and with its symmetry kept. That hardly changed the gap.", "At each structure's end our DFT code searched for a lower electronic state, with the net spin free. The atoms were held in that search, so it can miss a state that is lower only once they have moved. At a charge of +4 it found a state 0.55 eV lower, with a net moment of 0.0 μB, which isn't counted, since a carrier is in a band or a wide orbital there, which gains too much by exchange with itself in so small a cell.", "As the Fermi level rises through the gap, the defect's charge goes from 0 to −1. (0/−1) lies 0.09 eV above the valence-band top and 1.34 eV below the conduction-band bottom. No positive state was found to be stable in the gap (though the crossing (+1/0) lies only 0.31 eV inside the valence band).", "Counting from the valence-band top, the study from r²SCAN+rVV10's energies, in the same gap, has (0/−1) at 0.34 eV.", "At a charge of 0, with two unpaired electrons and 78% of the atoms' spin on one Co, it has 1 As at 2.43 Å and 3 Sb at 2.61 Å, where Al had 1 As at 2.52 Å and 3 Sb at 2.65 Å. At a charge of −1, with three unpaired electrons and 85% of the atoms' spin on one Co, it has 1 As at 2.46 Å and 3 Sb at 2.61 Å, where Al had 1 As at 2.52 Å and 3 Sb at 2.65 Å.", "In HSE06 some of the charge is in a band at a charge of +3, +2 and −4, so those are left out.", "The defect's own relaxation in HSE06 gained 0.01 eV at +4, 0.17 eV at +1, 0.10 eV at 0, 0.05 eV at −1 and 0.04 eV at −2.", "Where Co has a partly filled d or f shell, its levels are less sure, since its starting structures and spins come from semilocal functionals, and a hybrid too can misplace such a shell."], "on DD-RSH-CAM": ["Our DFT code then relaxed the perfect cell and ten of the defect's structures in DD-RSH-CAM, on the same lattice but without dispersion forces. The perfect cell's atoms hardly moved. The valence-band top and the gap of 1.47 eV are DD-RSH-CAM's by our DFT code for the crystal's own cell, whose atoms were relaxed likewise, but on a k-mesh and with its symmetry kept. That hardly changed the gap. DD-RSH-CAM's share of exact exchange falls from 100% at short range to 10% at long range, which is the inverse of the crystal's electronic permittivity, and is half way between at 0.4 Å.", "At each structure's end our DFT code searched for a lower electronic state, with the net spin free. The atoms were held in that search, so it can miss a state that is lower only once they have moved. At a charge of +4 it found a state 3.07 eV lower, with a net moment of 0.0 μB, which isn't counted, since a carrier is in a band or a wide orbital there, which gains too much by exchange with itself in so small a cell. At a charge of −2 it found a state 0.28 eV lower, with a net moment of 2.0 μB, which isn't counted, since a carrier is in a band or a wide orbital there, which gains too much by exchange with itself in so small a cell.", "As the Fermi level rises through the gap, the defect's charge goes from 0 to −1. (0/−1) lies 0.07 eV above the valence-band top and 1.40 eV below the conduction-band bottom. No positive state was found to be stable in the gap (though the crossing (+1/0) lies only 0.31 eV inside the valence band).", "Counting from the valence-band top, the study from r²SCAN+rVV10's energies, in HSE06's gap of 1.4 eV, has (0/−1) at 0.34 eV. That puts (0/−1) 1.08 eV below HSE06's conduction-band bottom.", "At a charge of 0, with two unpaired electrons and 78% of the atoms' spin on one Co, it has 1 As at 2.50 Å and 3 Sb at 2.67 to 2.73 Å, where Al had 1 As at 2.51 Å and 3 Sb at 2.65 Å. At a charge of −1, with three unpaired electrons and 95% of the atoms' spin on one Co, it has 1 As at 2.50 Å and 3 Sb at 2.68 Å, where Al had 1 As at 2.51 Å and 3 Sb at 2.65 Å.", "In DD-RSH-CAM some of the charge is in a band at a charge of +3, +2 and −4, so those are left out.", "The defect's own relaxation in DD-RSH-CAM gained 0.34 eV at +4, 0.55 eV at +1, 0.36 eV at 0, 0.21 eV at −1 and 0.10 eV at −2.", "Where Co has a partly filled d or f shell, its levels are less sure, since its starting structures and spins come from semilocal functionals, and a hybrid too can misplace such a shell."]}, "run_times": ["HSE06 single point, with a search for lower states, in our DFT code (48 atoms): 426 s on 8 vCPUs (Intel Xeon).", "HSE06 relaxation, with a search for lower states, in our DFT code, 11 runs (48 atoms): 171 to 2,794 s each on 8 vCPUs (AMD EPYC, Intel Xeon).", "HSE06 band edges of the host in our DFT code, 2 runs (8 atoms): 25 to 30 s each on 16 vCPUs (Intel Xeon).", "HSE06 relaxation of the host's own cell in our DFT code (8 atoms): 12 s on 8 vCPUs (Intel Xeon).", "DD-RSH-CAM single point, with a search for lower states, in our DFT code (48 atoms): 364 s on 8 vCPUs (Intel Xeon).", "DD-RSH-CAM relaxation, with a search for lower states, in our DFT code, 11 runs (48 atoms): 224 to 13,495 s each on 8 vCPUs (AMD EPYC, Intel Xeon).", "DD-RSH-CAM band edges of the host in our DFT code, 2 runs (8 atoms): 16 to 66 s each on 16 vCPUs (AMD EPYC, Intel Xeon).", "DD-RSH-CAM relaxation of the host's own cell in our DFT code (8 atoms): 22 s on 8 vCPUs (Intel Xeon).", "HSE06 single point of a reference in our DFT code, 2 runs (1 to 2 atoms): 7 to 239 s each on 8 vCPUs (AMD EPYC).", "r²SCAN+rVV10 single point, with a search for lower states, in our DFT code, 3 runs (48 atoms): 71 to 476 s each on 8 vCPUs (Intel Xeon).", "r²SCAN+rVV10 single point of a reference in our DFT code, 2 runs (1 to 2 atoms): 3 to 22 s each on 8 vCPUs (AMD EPYC)."]}